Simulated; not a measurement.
{"formula": "NaNO2", "space_group": "Imm2", "property": "the electronic and static permittivities, Born charges and optical vibrations at Γ", "method": {"name": "the dielectric response, starting from the crystal as relaxed in B3LYP", "program": "our DFT code", "run_in": "B3LYP", "as_run": ["Our DFT code calculated the response to a field and the vibrations at Γ by perturbation theory in B3LYP, for the relaxed crystal."], "by_quantity": ["birefringence: B3LYP, of the electrons alone, at long wavelengths; in size", "refractive index: B3LYP, of the electrons alone, at long wavelengths"], "in_general": "Perturbation theory gives the electronic permittivity and, except in most magnets, the Born charges. Where it can't take the ground state's functional, another stands in. Harmonic vibrations give the ions' part. Against measurements, r²SCAN's electronic permittivity was typically 5% off (HSE06's 2%), at worst 31% high or 66% low, and the top frequency 3%. Across 120 crystals, r²SCAN's static permittivity was typically 4% off below 20, and 21% above. Our DFT code gives the electrons' response and force constants. A repeat uses VASP. Our own scripts take slopes where runs give only forces or Berry phases, impose symmetry and sum rules, find the modes, and apply Gonze and Lee's formulas."}, "notes": ["Our DFT code calculated the response to a field and the vibrations at Γ by perturbation theory in B3LYP, for the relaxed crystal."], "structure": {"cell": {"a": 3.607, "b": 5.415, "c": 5.596}, "sites": [["Na", "2a", 0, 0, 0], ["N", "2a", 0, 0, 0.4631], ["O", "4d", 0, 0.1943, 0.5836]], "relaxed_in": "B3LYP", "starting_structure": "a measured one from the Crystallography Open Database"}, "values": {"electronic_permittivity": 2.08, "static_permittivity": 5.1, "refractive_index": 1.443, "birefringence": 0.265, "lowest_optical_vibration_at_Γ_in_cm⁻¹": 123, "highest_vibration_at_Γ_without_the_longitudinal_shift_in_cm⁻¹": 1386, "highest_vibration_at_Γ_with_the_longitudinal_shift_in_cm⁻¹": 1414}, "notes_on_the_results": {"notes": ["Electronic permittivity ε∞, with the ions held: 1.75 along a, 2.53 along b and 1.96 along c, with a mean of 2.08. Well below the gap and above the vibrations, the mean gives a refractive index of 1.443, and the birefringence is 0.265.", "Born charges in e, as means over directions: Na +1.12, N +0.93 (principal values −0.10, +0.21 and +2.68), O −1.02 (principal values −2.09, −0.51 and −0.47). For a shift and a field along c they are +1.08, +0.21 and −0.65.", "Static permittivity, with the ions free and the cell held: 4.73 along a, 6.70 along b and 3.90 along c, with a mean of 5.11. Of the 3.03 that the ions add to the mean, 0.94 comes from the vibration at 142 cm⁻¹ (kinetic energy 65% Na, 21% N and 15% O), 0.66 from that at 176 cm⁻¹ (63% O and 37% Na) and 0.64 from that at 192 cm⁻¹ (67% Na and 24% O). The polar vibrations' mean frequency, weighted by what each adds and taken over inverse squares, is 169 cm⁻¹.", "Optical vibrations at Γ, without the longitudinal shift, in cm⁻¹: 123, 142*, 164*, 176*, 192*, 258*, 848*, 1273*, 1386*. Those marked * are infrared-active. The lowest one's kinetic energy is 100% O, and the highest one's 52% N and 48% O. With the field that a long polar wave brings, the highest frequency in any direction is 1414 cm⁻¹, and that vibration's kinetic energy is 61% N and 39% O."]}, "run_times": {"this_calculation": ["Our DFT code, B3LYP DFPT Γ-point phonons with their ground state (4 atoms, 192 k-points): 2.2 min on 16 vCPUs (AMD EPYC).", "Our DFT code, B3LYP single point (4 atoms, 45 k-points): 3 s on 16 vCPUs (AMD EPYC).", "Our DFT code, B3LYP DFPT permittivity and Born charges with their ground state (4 atoms, 45 k-points): 25 s on 16 vCPUs (AMD EPYC).", "Together these used 43 vCPU-minutes."]}}